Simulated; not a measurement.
{"formula": "Ba2TaMoO6", "space_group": "Fm-3m", "property": "electronic permittivity and Born charges", "method": {"name": "HSE06 perturbation theory, with the ions held, on the structure from r²SCAN+U (U = 2.7 eV on Mo), in its magnetic order and averaged over that order's domains", "program": "dft", "known_error": "In our tests of HSE06 on 15 magnetic insulators, beside four in which it gave no value or didn't finish, the electronic permittivity was typically 6% from the measured one, and no crystal's mean error was much over 10%, except in two compounds of Eu, whose values were 20 and 51% too high, but no tested crystal had a moment on a 4d or 5d metal."}, "notes": ["The indices and the reflectance, at normal incidence, hold well below the gap and above the vibrations, and the polarisability is by Clausius and Mossotti's relation.", "Tensors have x along a and y in the plane of a and b, and a Born tensor is that of the atom at its site's listed position, with a row for each direction of the field.", "The structure's stability wasn't tested in HSE06.", "The values leave out spin–orbit coupling.", "The remaining notes are on the crystal's structure and ground state.", "The gap in r²SCAN+U may be too narrow, but a U on Mo or W can also open a gap in a crystal that is really a metal.", "r²SCAN+U can choose the wrong magnetic order, or give one to a crystal that really has none."], "caution": "The crystal's structure or ground state is in some doubt; see the notes after the results.", "structure": {"cell": {"a": 8.233}, "sites": [["Ba", "8c", 0.25, 0.25, 0.25], ["Ta", "4a", 0, 0, 0], ["Mo", "4b", 0.5, 0.5, 0.5], ["O", "24e", 0.242, 0, 0]], "relaxed_in": "r²SCAN+U (U = 2.7 eV on Mo)", "starting_structure": "a calculated one from the Alexandria database"}, "values": {"electronic_permittivity": 5.34, "refractive_index": 2.31, "principal_refractive_indices": [2.31, 2.31, 2.31], "birefringence": 0.0, "reflectance_below_the_gap": 0.157, "electronic_polarisability_Å3_per_formula_unit": 19.7, "electronic_permittivity_tensor": [[5.34, 0, 0], [0, 5.34, 0], [0, 0, 5.34]], "born_charges_e": [{"site": "Ba", "mean": 2.85}, {"site": "Ta", "mean": 7.68}, {"site": "Mo", "mean": 3.44}, {"site": "O", "mean": -2.8, "tensor": [[-4.86, 0, 0], [0, -1.77, 0], [0, 0, -1.77]]}]}, "ground_state": {"method": "r²SCAN+U", "program": "dft", "energy_above_hull_meV_per_atom": 0, "magnetic_order": "antiferromagnetic"}, "notes_on_the_results": {"notes": ["The remaining notes are on the crystal's structure and ground state.", "The lowest calculated mixture of competing phases rests on the fitted energy of Mo, with which that metal's compounds are usually off by 0.1 eV for each of its atoms, and seldom by over 0.3. Alloys and other metal-rich compounds of Mo are left out in r²SCAN+U, and one of them might lower the mixture."]}, "run_times": {"this_property": ["HSE06 single point (20 atoms, 3×3×3 k-mesh, spin-polarised): 21 s on 16 vCPUs (AMD EPYC).", "HSE06 DFPT permittivity and Born charges with their ground state (20 atoms, 3×3×3 k-mesh, further k-points of its own for the field's response, spin-polarised): 2.7 min on 32 vCPUs (AMD EPYC).", "Together these used 91 vCPU-minutes."]}}